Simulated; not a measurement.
{"material": "amorphous SiO₂/largely crystalline HfO₂ with an oxide layer of 50% Ta and 50% W, at 3.6×10¹⁴ cations/cm²", "family": "thinner and thicker dipole layers between amorphous silica and largely crystalline hafnia", "design": {"dopant": "W", "codopant": "Ta", "share": 50, "cations": 4}, "added_cations_1e14_per_cm2": {"Ta": 1.81, "W": 1.81}, "method": "Learned potentials made this structure. NEP89 quenched the two films, and PET-MAD relaxed them, and then, with every mass set to 25 u, melted the middle of the stack at 5000 K, held it at 3200 K for 4.5 ps, cooled it to 1400 K in 9 ps and then to 100 K, and relaxed it. r²SCAN at 500 eV (PAW, Γ point, dipole correction) then relaxed it for up to 12 steps, towards 0.12 eV/Å. Atoms tagged 0 stayed where the potentials put them, and those tagged 2 moved as one body. The undoped stacks' and crystalline oxides' values were calculated beforehand in the DFT code, with the same PAW files. A threshold shift is the vacuum step of a blank, which is the same stack with a layer of HfO₂, less this stack's. The blank's layer has as many cations as this one. What HSE06 adds to the blank is taken from a blank with eight. No cell was tested for whether bonds still join the silica to the hafnia.", "check_against_measurements": "At this dose the method failed its check. With La, Al and Y, mean shifts from the blank were 0.165 V off, where predicting no shift gives 0.166, though the three came out in the measured order. From the stack with no layer, which wasn't the check's zero, they were 0.05 V off. The measured values were interpolated or scaled from other doses, and the other elements and quantities are unchecked at this one. Measured with Ta alone, in other stacks: about +0.1 V from a cap of unknown dose (Sato et al., VLSI Symposium 2008). No measured shift was compared for W.", "limits": "There is no silicon channel, gate metal or fixed charge, and the layer was put at the interface by hand. The potentials have no explicit long-range electrostatics. PET-MAD's energies favour large dipoles more than r²SCAN's do, so it probably exaggerates differences between layers. The slab's free faces can set its gap. The melt's height is fixed by an assumed volume for each oxide, which the added thickness mostly repeats.", "note": "This is one small glass. Its step scatters from glass to glass by 0.6 to 1.2 V, depending on the layer, so only the mean of many is a prediction. A state's shares are as the DFT code divides it among the atoms, and another division would give other shares.", "zero_of_the_shifts": "The blank only adds HfO₂ to HfO₂, which should shift nothing, yet its vacuum step lies 0.21 ± 0.05 V from that of the stack with no layer, for an unknown cause. So the zero of these shifts is unsure by about that much, and those from the blank were mostly more negative than the measured ones. This layer's mean shift is negative from the blank and positive from the stack with no layer, so the calculation doesn't show which way it moves a threshold.", "threshold_shift_of_all_cells_V": {"mean": -0.165, "standard_error": 0.078, "cells": 126, "mean_from_the_stack_with_no_layer": 0.047}, "r2SCAN": {"vacuum_step_hafnia_less_silica_eV": -1.509, "slab_gap_eV": 3.313, "highest_filled_state_shares": {"Si": 0.02, "O": 0.95, "Hf": 0.03, "Ta": 0.0, "W": 0.0}, "lowest_empty_state_shares": {"Si": 0.03, "O": 0.4, "Hf": 0.02, "Ta": 0.01, "W": 0.54}, "threshold_shift_V": -0.093, "largest_force_left_eV_per_angstrom": 0.109, "dopants": {"Ta": {"effective_coordination_number": 4.69, "oxygen_bond_angstrom": 1.906, "share_of_its_oxygens_on_Si": 0.33, "share_of_its_oxygens_on_Hf": 0.33}, "W": {"effective_coordination_number": 4.24, "oxygen_bond_angstrom": 1.815, "share_of_its_oxygens_on_Si": 0.33, "share_of_its_oxygens_on_Hf": 0.33}}, "Si_O_Si_bridges": 43, "oxygens_on_one_Si": 10, "O_O_bonds": 0}, "structure_from_the_learned_potentials": {"cell_angstrom": [10.5, 10.5, 29.0], "elements": "Si Si O O Si O O Si O Si Si Si O O O O Si Si O O O O Si O O O O O Si O Si O O O O O Si O Si O Si O O O O O O O O O Si O Si Si Si Si O Si O O O O O Si Si O O O O O O Si O O O O O O Hf O O O O O Hf O O Hf O Hf O O Hf O O O Hf Hf O Hf Hf O O Hf O O O O Hf Hf O Hf Hf Hf O O O O Hf O O O O O O O Hf O Hf Hf O O Hf O O O O Hf Hf Hf O Hf O O O O Ta O O O O O O O O W Ta O W", "tags": "100111101110010111010010101001011010100111000111111010001110000100111010112212212112222221111121121222211212222121211112221111112122212121211122111111111111111", "positions_angstrom": [[10.057, 3.349, 16.301], [10.06, 7.42, 6.577], [2.42, 7.739, 7.715], [3.652, 8.165, 10.088], [10.098, 1.145, 12.859], [0.691, 3.386, 9.758], [5.406, 6.416, 11.019], [6.4, 3.985, 7.123], [5.426, 8.852, 11.968], [2.301, 0.309, 12.341], [7.633, 0.234, 14.703], [7.18, 6.887, 6.27], [9.618, 8.591, 7.628], [7.199, 1.035, 16.011], [2.889, 2.609, 8.639], [0.682, 9.311, 9.904], [10.326, 3.774, 11.029], [7.708, 3.658, 9.842], [6.654, 5.325, 6.18], [0.613, 5.015, 11.736], [2.307, 5.9, 5.919], [6.117, 7.909, 5.54], [5.207, 4.828, 11.325], [0.992, 3.598, 7.113], [4.061, 4.271, 10.316], [8.722, 7.001, 5.711], [8.974, 4.44, 10.448], [6.251, 1.048, 8.687], [8.091, 9.01, 7.993], [4.906, 4.729, 12.927], [3.432, 8.661, 8.565], [2.033, 0.824, 10.825], [1.208, 1.084, 13.293], [0.709, 1.144, 8.56], [6.507, 3.978, 10.874], [4.889, 4.062, 7.693], [10.438, 6.292, 12.437], [2.571, 5.163, 8.394], [4.986, 8.916, 6.165], [10.146, 7.611, 11.551], [1.544, 0.105, 9.452], [9.836, 10.326, 11.898], [0.806, 8.001, 5.673], [0.138, 6.085, 7.337], [6.625, 2.439, 6.542], [6.347, 0.185, 13.69], [8.115, 2.058, 9.932], [0.855, 4.274, 16.442], [9.987, 2.534, 12.019], [6.999, 4.601, 14.41], [4.471, 7.679, 11.41], [2.778, 10.134, 8.558], [0.279, 9.087, 11.45], [1.266, 2.675, 8.448], [3.678, 4.028, 8.759], [6.469, 0.862, 7.062], [0.833, 6.798, 13.661], [5.467, 10.41, 12.387], [6.293, 0.638, 11.2], [7.447, 4.266, 8.322], [7.717, 10.283, 7.006], [4.834, 8.659, 7.771], [3.55, 8.438, 5.478], [7.224, 0.674, 9.896], [1.484, 5.181, 7.168], [7.299, 7.582, 7.756], [3.9, 0.418, 12.559], [7.932, 9.732, 9.487], [8.954, 0.96, 13.992], [5.354, 0.035, 6.137], [1.66, 9.244, 12.402], [2.321, 7.546, 6.1], [5.895, 7.116, 15.228], [7.947, 9.191, 15.112], [3.673, 4.34, 23.471], [6.118, 7.834, 23.518], [7.744, 0.763, 19.793], [6.438, 6.082, 21.706], [7.555, 0.834, 21.986], [7.573, 9.416, 17.86], [3.717, 6.079, 21.51], [5.07, 7.862, 19.243], [1.614, 7.925, 15.945], [8.972, 9.582, 21.509], [7.556, 4.333, 21.992], [8.926, 7.835, 23.467], [3.672, 0.835, 23.461], [2.307, 7.831, 21.988], [6.113, 0.83, 23.511], [1.414, 4.612, 18.298], [5.09, 0.739, 19.557], [7.739, 4.331, 19.831], [8.96, 9.651, 19.366], [0.076, 9.349, 18.188], [8.92, 0.836, 23.463], [7.37, 6.206, 17.885], [4.035, 9.564, 19.402], [10.22, 6.082, 23.095], [8.704, 4.286, 16.627], [2.307, 4.334, 21.992], [4.972, 9.58, 23.09], [6.437, 2.584, 21.704], [1.192, 9.583, 21.708], [6.496, 4.181, 17.927], [10.277, 0.902, 19.601], [6.117, 4.329, 23.522], [10.16, 2.099, 17.326], [8.966, 2.588, 21.51], [4.969, 6.081, 23.098], [2.303, 0.834, 21.991], [3.716, 2.59, 21.512], [1.471, 7.882, 17.917], [7.558, 7.832, 21.992], [3.892, 2.559, 19.357], [1.188, 6.082, 21.701], [4.946, 10.057, 17.172], [3.299, 6.043, 14.951], [8.287, 7.82, 19.913], [9.104, 2.525, 19.392], [8.924, 4.34, 23.468], [3.72, 9.58, 21.506], [1.186, 2.583, 21.701], [2.262, 2.652, 18.148], [2.489, 7.876, 19.847], [2.646, 4.398, 19.936], [5.19, 2.492, 17.814], [1.249, 0.804, 18.185], [9.759, 3.51, 14.659], [10.219, 9.582, 23.097], [3.996, 6.228, 19.48], [0.868, 7.83, 23.518], [0.863, 0.834, 23.52], [4.969, 2.583, 23.097], [5.081, 4.533, 19.296], [0.867, 4.33, 23.518], [7.641, 2.544, 18.065], [3.676, 7.833, 23.46], [6.492, 0.848, 17.9], [10.218, 2.583, 23.095], [8.863, 5.985, 19.31], [2.742, 6.144, 17.901], [7.335, 7.892, 16.453], [6.443, 9.581, 21.698], [8.966, 6.084, 21.51], [4.229, 1.353, 15.259], [3.471, 7.29, 12.615], [5.096, 5.502, 14.734], [8.719, 6.65, 15.598], [5.306, 4.625, 16.308], [2.658, 9.644, 17.893], [10.244, 4.188, 19.348], [1.841, 0.659, 16.182], [2.553, 0.805, 19.845], [0.105, 6.468, 18.386], [3.476, 9.219, 14.66], [3.524, 10.494, 15.977], [2.434, 7.555, 14.273], [9.07, 5.707, 13.095], [8.632, 5.047, 14.775]]}, "structure_after_r2SCAN": {"cell_angstrom": [10.5, 10.5, 29.0], "elements": "Si Si O O Si O O Si O Si Si Si O O O O Si Si O O O O Si O O O O O Si O Si O O O O O Si O Si O Si O O O O O O O O O Si O Si Si Si Si O Si O O O O O Si Si O O O O O O Si O O O O O O Hf O O O O O Hf O O Hf O Hf O O Hf O O O Hf Hf O Hf Hf O O Hf O O O O Hf Hf O Hf Hf Hf O O O O Hf O O O O O O O Hf O Hf Hf O O Hf O O O O Hf Hf Hf O Hf O O O O Ta O O O O O O O O W Ta O W", "tags": "100111101110010111010010101001011010100111000111111010001110000100111010112212212112222221111121121222211212222121211112221111112122212121211122111111111111111", "positions_angstrom": [[10.214, 3.336, 16.288], [10.06, 7.42, 6.577], [2.42, 7.739, 7.715], [3.664, 8.153, 10.083], [10.184, 1.138, 12.866], [0.693, 3.388, 9.742], [5.45, 6.403, 10.96], [6.4, 3.985, 7.123], [5.531, 8.868, 11.859], [2.381, 0.308, 12.324], [7.728, 0.218, 14.684], [7.18, 6.887, 6.27], [9.618, 8.591, 7.628], [7.276, 1.019, 15.988], [2.889, 2.609, 8.639], [0.709, 9.313, 9.91], [10.358, 3.765, 11.03], [7.742, 3.657, 9.83], [6.654, 5.325, 6.18], [0.705, 4.985, 11.701], [2.307, 5.9, 5.919], [6.117, 7.909, 5.54], [5.247, 4.821, 11.298], [0.992, 3.598, 7.113], [4.077, 4.268, 10.313], [8.722, 7.001, 5.711], [8.999, 4.436, 10.467], [6.251, 1.048, 8.687], [8.091, 9.01, 7.993], [4.999, 4.74, 12.911], [3.432, 8.661, 8.565], [2.073, 0.828, 10.818], [1.297, 1.079, 13.289], [0.709, 1.144, 8.56], [6.53, 3.948, 10.851], [4.889, 4.062, 7.693], [10.584, 6.266, 12.435], [2.571, 5.163, 8.394], [4.986, 8.916, 6.165], [10.26, 7.592, 11.578], [1.553, 0.115, 9.453], [9.913, 10.302, 11.936], [0.806, 8.001, 5.673], [0.138, 6.085, 7.337], [6.625, 2.439, 6.542], [6.444, 0.118, 13.672], [8.168, 2.062, 9.874], [1.009, 4.262, 16.451], [10.044, 2.516, 12.014], [7.152, 4.614, 14.365], [4.549, 7.686, 11.37], [2.778, 10.134, 8.558], [0.36, 9.078, 11.464], [1.266, 2.675, 8.448], [3.678, 4.028, 8.759], [6.469, 0.862, 7.062], [1.007, 6.725, 13.657], [5.558, 10.403, 12.358], [6.374, 0.695, 11.208], [7.447, 4.266, 8.322], [7.717, 10.283, 7.006], [4.834, 8.659, 7.771], [3.55, 8.438, 5.478], [7.261, 0.694, 9.875], [1.484, 5.181, 7.168], [7.299, 7.582, 7.756], [3.983, 0.401, 12.526], [7.947, 9.738, 9.48], [9.041, 0.97, 14.002], [5.354, 0.035, 6.137], [1.756, 9.241, 12.383], [2.321, 7.546, 6.1], [6.042, 7.119, 15.223], [8.077, 9.186, 15.106], [3.838, 4.34, 23.479], [6.283, 7.834, 23.527], [7.894, 0.77, 19.799], [6.603, 6.083, 21.714], [7.72, 0.835, 21.994], [7.733, 9.427, 17.852], [3.882, 6.079, 21.518], [5.201, 7.871, 19.212], [1.721, 7.934, 15.944], [9.137, 9.582, 21.518], [7.72, 4.334, 22.0], [9.091, 7.835, 23.475], [3.837, 0.835, 23.47], [2.472, 7.832, 21.996], [6.278, 0.83, 23.519], [1.552, 4.617, 18.304], [5.236, 0.74, 19.558], [7.886, 4.329, 19.828], [9.1, 9.653, 19.372], [0.222, 9.348, 18.217], [9.085, 0.837, 23.471], [7.527, 6.209, 17.883], [4.167, 9.573, 19.405], [10.385, 6.082, 23.104], [8.864, 4.279, 16.62], [2.472, 4.334, 22.001], [5.136, 9.58, 23.098], [6.602, 2.585, 21.712], [1.357, 9.583, 21.716], [6.644, 4.182, 17.926], [10.418, 0.917, 19.608], [6.282, 4.33, 23.53], [10.297, 2.082, 17.308], [9.13, 2.588, 21.518], [5.134, 6.081, 23.106], [2.468, 0.834, 21.999], [3.881, 2.59, 21.52], [1.614, 7.885, 17.918], [7.723, 7.832, 22.0], [4.037, 2.566, 19.362], [1.352, 6.082, 21.709], [5.07, 10.073, 17.169], [3.456, 6.056, 14.99], [8.43, 7.821, 19.918], [9.241, 2.528, 19.394], [9.089, 4.34, 23.476], [3.884, 9.58, 21.514], [1.351, 2.583, 21.709], [2.408, 2.649, 18.17], [2.639, 7.882, 19.854], [2.791, 4.404, 19.937], [5.327, 2.5, 17.819], [1.383, 0.8, 18.194], [9.907, 3.499, 14.651], [10.384, 9.582, 23.105], [4.136, 6.243, 19.48], [1.033, 7.83, 23.526], [1.028, 0.834, 23.528], [5.134, 2.583, 23.105], [5.226, 4.553, 19.283], [1.032, 4.33, 23.526], [7.786, 2.54, 18.05], [3.841, 7.833, 23.468], [6.634, 0.85, 17.893], [10.382, 2.583, 23.103], [9.009, 5.989, 19.314], [2.876, 6.151, 17.907], [7.482, 7.89, 16.448], [6.608, 9.581, 21.706], [9.131, 6.085, 21.518], [4.356, 1.344, 15.21], [3.618, 7.317, 12.638], [5.252, 5.506, 14.72], [8.866, 6.642, 15.598], [5.486, 4.621, 16.285], [2.794, 9.645, 17.882], [10.383, 4.187, 19.344], [1.981, 0.674, 16.19], [2.698, 0.795, 19.85], [0.249, 6.473, 18.399], [3.605, 9.219, 14.656], [3.656, 10.503, 15.969], [2.572, 7.539, 14.293], [9.215, 5.69, 13.096], [8.782, 5.042, 14.774]]}, "run_times": ["melt and quench of 2 cells with the learned potential PET-MAD, 64 runs (159 atoms): 2,509 to 5,052 s each on 4 vCPUs (AMD EPYC, Intel Xeon).", "r²SCAN relaxation, 128 runs (159 atoms): 104 to 680 s each on 16 vCPUs (AMD EPYC, Intel Xeon).", "HSE06 single point, 4 runs (159 atoms): 399 to 726 s each on 16 vCPUs (AMD EPYC)."]}